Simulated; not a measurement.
{"material": "amorphous SiO₂/largely crystalline HfO₂ with an oxide layer of 50% Ca and 50% Ce, at 10.9×10¹⁴ cations/cm²", "family": "thinner and thicker dipole layers between amorphous silica and largely crystalline hafnia", "design": {"dopant": "Ca", "codopant": "Ce", "share": 50, "cations": 12}, "added_cations_1e14_per_cm2": {"Ca": 5.44, "Ce": 5.44}, "method": "Learned potentials made this structure. NEP89 quenched the two films, and PET-MAD relaxed them, and then, with every mass set to 25 u, melted the middle of the stack at 5000 K, held it at 3200 K for 4.5 ps, cooled it to 1400 K in 9 ps and then to 100 K, and relaxed it. r²SCAN at 500 eV (PAW, Γ point, dipole correction) then relaxed it for up to 12 steps, towards 0.12 eV/Å. Atoms tagged 0 stayed where the potentials put them, and those tagged 2 moved as one body. The undoped stacks' and crystalline oxides' values were calculated beforehand in the DFT code, with the same PAW files. A threshold shift is the vacuum step of a blank, which is the same stack with a layer of HfO₂, less this stack's. The blank's layer has as many cations as this one. What HSE06 adds to the blank is taken from a blank with eight. No cell was tested for whether bonds still join the silica to the hafnia.", "check_against_measurements": "At this dose the method failed its check. With La, Al and Y, mean shifts from the blank were 0.37 V off, where predicting no shift gives 0.29, though the three came out in the measured order. From the stack with no layer, which wasn't the check's zero, they were 0.20 V off. The measured values were interpolated or scaled from other doses, and the other elements and quantities are unchecked at this one. No measured shift was compared for Ca. No measured shift was compared for Ce.", "limits": "There is no silicon channel, gate metal or fixed charge, and the layer was put at the interface by hand. The potentials have no explicit long-range electrostatics. PET-MAD's energies favour large dipoles more than r²SCAN's do, so it probably exaggerates differences between layers. The slab's free faces can set its gap. The melt's height is fixed by an assumed volume for each oxide, which the added thickness mostly repeats.", "note": "This is one small glass. Its step scatters from glass to glass by 0.6 to 1.2 V, depending on the layer, so only the mean of many is a prediction. A state's shares are as the DFT code divides it among the atoms, and another division would give other shares.", "zero_of_the_shifts": "The blank only adds HfO₂ to HfO₂, which should shift nothing, yet its vacuum step lies 0.41 ± 0.05 V from that of the stack with no layer, for an unknown cause. So the zero of these shifts is unsure by about that much, and those from the blank were mostly more negative than the measured ones.", "threshold_shift_of_all_cells_V": {"mean": -0.842, "standard_error": 0.06, "cells": 122, "mean_from_the_stack_with_no_layer": -0.416}, "r2SCAN": {"vacuum_step_hafnia_less_silica_eV": -0.807, "slab_gap_eV": 1.677, "highest_filled_state_shares": {"O": 0.95, "Si": 0.0, "Hf": 0.05, "Ce": 0.0, "Ca": 0.0}, "lowest_empty_state_shares": {"O": 0.03, "Si": 0.0, "Hf": 0.0, "Ce": 0.97, "Ca": 0.0}, "threshold_shift_V": -0.336, "largest_force_left_eV_per_angstrom": 0.052, "dopants": {"Ca": {"effective_coordination_number": 4.35, "oxygen_bond_angstrom": 2.302, "share_of_its_oxygens_on_Si": 0.43, "share_of_its_oxygens_on_Hf": 0.57}, "Ce": {"effective_coordination_number": 4.93, "oxygen_bond_angstrom": 2.223, "share_of_its_oxygens_on_Si": 0.15, "share_of_its_oxygens_on_Hf": 0.77}}, "Si_O_Si_bridges": 42, "oxygens_on_one_Si": 12, "O_O_bonds": 0}, "structure_from_the_learned_potentials": {"cell_angstrom": [10.5, 10.5, 31.0], "elements": "O O O O O O Si O Si Si Si O O O O O Si Si Si O O O O O O Si Si Si O O O Si O O O O Si O O O O Si O O O O Si Si O O Si Si O O Si O O O O O Si Si Si Si O O O Si O O O Si O O Hf O O Hf O Hf O O O Hf O Hf O O O O Hf O Hf Hf Hf Hf O O O O O O Hf O O O Hf O Hf O O O O Hf O O Hf Hf O O O Hf O O Hf O Hf O O O Hf Hf O O O Hf Hf O O O O Hf O O O Ce Ca O Ca O O O O Ca O Ce O O O O O O O O Ca Ce O Ca Ce O O Ca Ce Ce", "tags": "101110011011010001010010011000100001011110010000100011110011111001010101211122122221221112212111211211222111121122221212211221122111221221112221111111111111111111111111111111", "positions_angstrom": [[7.858, 2.048, 10.684], [5.072, 6.774, 6.79], [5.845, 5.648, 10.014], [8.064, 4.333, 12.191], [7.721, 10.317, 9.904], [7.881, 7.636, 6.452], [1.552, 8.604, 6.795], [3.851, 6.892, 10.948], [4.199, 5.458, 10.135], [4.148, 9.952, 6.627], [7.625, 0.523, 11.378], [3.617, 4.231, 10.967], [2.979, 3.093, 6.697], [4.001, 1.456, 13.073], [3.766, 5.393, 8.519], [9.77, 1.144, 8.884], [4.413, 2.364, 6.928], [4.726, 7.83, 11.941], [8.202, 1.289, 9.288], [1.875, 7.261, 12.816], [1.189, 4.68, 8.278], [5.832, 3.13, 6.62], [1.08, 0.004, 12.722], [2.469, 7.542, 7.659], [9.342, 5.638, 5.731], [0.645, 7.033, 11.813], [4.574, 0.384, 12.061], [9.357, 4.074, 6.178], [6.7, 7.83, 8.644], [0.802, 9.751, 7.658], [0.996, 6.639, 10.251], [0.252, 5.694, 9.14], [4.373, 0.968, 6.08], [9.897, 6.681, 8.139], [2.63, 5.498, 6.196], [8.182, 6.554, 10.629], [3.447, 0.871, 9.081], [6.828, 3.072, 14.276], [0.52, 10.029, 10.306], [6.985, 5.747, 14.046], [10.17, 5.817, 12.355], [7.42, 2.819, 6.9], [1.883, 1.278, 8.898], [5.804, 1.396, 18.353], [0.444, 3.66, 6.09], [4.423, 2.023, 8.516], [1.805, 4.212, 6.822], [0.62, 0.262, 8.898], [4.069, 9.322, 12.268], [3.784, 10.035, 8.22], [9.432, 7.019, 6.599], [6.34, 7.835, 7.066], [4.964, 7.325, 13.46], [9.816, 4.684, 10.052], [6.735, 7.012, 10.063], [9.102, 4.138, 14.645], [8.34, 2.939, 5.492], [7.462, 1.465, 7.833], [6.143, 8.048, 11.184], [3.8, 0.779, 10.65], [5.755, 6.574, 14.69], [8.98, 5.307, 11.313], [1.884, 2.167, 15.295], [3.541, 6.37, 7.244], [8.438, 3.956, 7.576], [6.204, 0.376, 12.087], [2.795, 9.296, 5.922], [7.744, 4.324, 13.815], [5.598, 9.187, 6.502], [8.971, 0.149, 12.224], [0.24, 7.899, 6.055], [10.408, 9.903, 11.807], [7.743, 3.164, 23.49], [6.329, 7.555, 15.85], [2.159, 6.609, 21.327], [4.069, 4.62, 18.004], [7.742, 10.165, 23.49], [3.904, 1.41, 23.987], [6.614, 1.168, 21.253], [1.239, 6.659, 25.082], [7.786, 1.412, 25.447], [10.271, 6.661, 23.688], [10.27, 3.161, 23.69], [4.789, 4.918, 19.91], [2.533, 4.91, 25.458], [1.239, 3.159, 25.083], [1.166, 8.49, 21.467], [3.544, 3.058, 19.774], [8.778, 1.825, 17.312], [7.786, 4.912, 25.445], [6.493, 3.159, 25.077], [4.251, 10.176, 20.083], [9.156, 4.91, 23.975], [7.794, 3.001, 21.39], [2.432, 3.411, 17.772], [4.971, 1.556, 20.179], [0.093, 1.41, 25.503], [8.55, 4.954, 21.749], [8.539, 6.858, 19.552], [5.346, 1.409, 25.508], [4.138, 10.199, 16.535], [7.812, 9.032, 17.808], [1.239, 10.159, 25.083], [0.092, 4.911, 25.504], [2.492, 6.663, 23.501], [7.722, 10.375, 15.448], [7.701, 6.856, 21.38], [8.995, 8.395, 21.863], [2.141, 3.116, 21.29], [10.269, 10.159, 23.692], [3.665, 8.308, 21.852], [5.367, 8.034, 18.252], [5.017, 10.16, 23.695], [6.493, 6.658, 25.076], [2.534, 1.413, 25.459], [5.346, 8.408, 25.508], [7.264, 7.006, 17.827], [9.156, 1.41, 23.975], [6.084, 3.436, 20.384], [2.491, 3.164, 23.5], [7.744, 6.663, 23.49], [4.894, 8.225, 20.214], [1.265, 1.286, 20.949], [2.534, 8.412, 25.457], [3.905, 8.409, 23.985], [5.861, 6.401, 20.845], [8.036, 10.22, 21.398], [5.346, 4.909, 25.508], [7.785, 8.411, 25.444], [9.293, 10.337, 19.855], [2.419, 10.138, 21.24], [2.236, 10.068, 17.349], [0.092, 8.408, 25.505], [5.017, 3.159, 23.695], [1.107, 4.864, 21.559], [6.493, 10.158, 25.077], [9.157, 8.409, 23.974], [2.062, 1.375, 18.093], [9.026, 1.476, 21.939], [3.673, 4.88, 21.726], [5.018, 6.659, 23.693], [3.904, 4.909, 23.986], [2.491, 10.166, 23.501], [3.661, 1.471, 21.87], [3.535, 6.653, 19.703], [10.264, 1.578, 18.695], [0.588, 4.918, 14.94], [1.762, 3.008, 13.898], [10.039, 4.988, 19.885], [4.63, 5.578, 15.313], [0.218, 8.504, 14.616], [8.937, 6.852, 16.733], [0.758, 2.842, 16.295], [2.4, 2.558, 11.786], [6.453, 5.308, 18.398], [10.428, 8.473, 19.521], [10.152, 8.321, 11.895], [6.673, 8.772, 20.936], [0.934, 6.689, 19.613], [0.166, 9.754, 17.453], [1.032, 3.463, 19.268], [3.296, 2.643, 16.004], [1.906, 5.241, 16.827], [1.743, 0.53, 15.367], [7.143, 3.191, 18.079], [6.089, 10.125, 16.998], [2.473, 8.209, 16.223], [8.832, 1.91, 15.11], [3.532, 6.534, 17.127], [2.035, 9.377, 19.26], [8.774, 3.09, 19.671], [4.604, 3.34, 14.338], [2.111, 9.07, 14.108], [9.148, 8.835, 15.969]]}, "structure_after_r2SCAN": {"cell_angstrom": [10.5, 10.5, 31.0], "elements": "O O O O O O Si O Si Si Si O O O O O Si Si Si O O O O O O Si Si Si O O O Si O O O O Si O O O O Si O O O O Si Si O O Si Si O O Si O O O O O Si Si Si Si O O O Si O O O Si O O Hf O O Hf O Hf O O O Hf O Hf O O O O Hf O Hf Hf Hf Hf O O O O O O Hf O O O Hf O Hf O O O O Hf O O Hf Hf O O O Hf O O Hf O Hf O O O Hf Hf O O O Hf Hf O O O O Hf O O O Ce Ca O Ca O O O O Ca O Ce O O O O O O O O Ca Ce O Ca Ce O O Ca Ce Ce", "tags": "101110011011010001010010011000100001011110010000100011110011111001010101211122122221221112212111211211222111121122221212211221122111221221112221111111111111111111111111111111", "positions_angstrom": [[7.835, 2.021, 10.69], [5.072, 6.774, 6.79], [5.834, 5.629, 10.006], [7.987, 4.325, 12.102], [7.71, 10.305, 9.87], [7.881, 7.636, 6.452], [1.552, 8.604, 6.795], [3.815, 6.836, 10.943], [4.193, 5.413, 10.135], [4.148, 9.952, 6.627], [7.589, 0.485, 11.352], [3.625, 4.166, 10.945], [2.979, 3.093, 6.697], [3.94, 1.363, 13.09], [3.766, 5.393, 8.519], [9.77, 1.144, 8.884], [4.413, 2.364, 6.928], [4.677, 7.791, 11.924], [8.202, 1.289, 9.288], [1.83, 7.214, 12.847], [1.189, 4.68, 8.278], [5.832, 3.13, 6.62], [1.058, 0.053, 12.653], [2.469, 7.542, 7.659], [9.342, 5.638, 5.731], [0.619, 7.004, 11.822], [4.536, 0.332, 12.052], [9.357, 4.074, 6.178], [6.7, 7.83, 8.644], [0.802, 9.751, 7.658], [0.998, 6.611, 10.264], [0.252, 5.694, 9.14], [4.373, 0.968, 6.08], [9.897, 6.681, 8.139], [2.63, 5.498, 6.196], [8.165, 6.573, 10.61], [3.447, 0.871, 9.081], [6.714, 2.963, 14.114], [0.495, 9.99, 10.275], [6.849, 5.63, 14.0], [10.11, 5.805, 12.34], [7.42, 2.819, 6.9], [1.883, 1.278, 8.898], [5.68, 1.378, 18.275], [0.444, 3.66, 6.09], [4.423, 2.023, 8.516], [1.805, 4.212, 6.822], [0.62, 0.262, 8.898], [4.006, 9.28, 12.222], [3.784, 10.035, 8.22], [9.432, 7.019, 6.599], [6.34, 7.835, 7.066], [4.914, 7.314, 13.446], [9.787, 4.689, 10.024], [6.708, 7.001, 10.056], [8.988, 4.022, 14.541], [8.34, 2.939, 5.492], [7.462, 1.465, 7.833], [6.093, 8.025, 11.171], [3.79, 0.767, 10.644], [5.634, 6.472, 14.649], [8.938, 5.305, 11.276], [1.794, 2.161, 15.257], [3.541, 6.37, 7.244], [8.438, 3.956, 7.576], [6.166, 0.324, 12.055], [2.795, 9.296, 5.922], [7.634, 4.23, 13.711], [5.598, 9.187, 6.502], [8.934, 0.107, 12.199], [0.24, 7.899, 6.055], [10.387, 9.891, 11.78], [7.632, 3.158, 23.425], [6.167, 7.422, 15.844], [2.059, 6.598, 21.271], [3.956, 4.634, 17.94], [7.631, 10.16, 23.426], [3.793, 1.405, 23.922], [6.51, 1.146, 21.161], [1.127, 6.654, 25.017], [7.675, 1.407, 25.382], [10.159, 6.656, 23.623], [10.158, 3.156, 23.625], [4.684, 4.912, 19.853], [2.422, 4.904, 25.393], [1.128, 3.154, 25.018], [1.07, 8.482, 21.428], [3.428, 3.054, 19.698], [8.655, 1.824, 17.215], [7.675, 4.906, 25.38], [6.382, 3.153, 25.012], [4.156, 10.16, 20.008], [9.045, 4.905, 23.91], [7.679, 2.988, 21.326], [2.33, 3.418, 17.727], [4.859, 1.547, 20.113], [-0.019, 1.404, 25.438], [8.442, 4.939, 21.683], [8.449, 6.827, 19.496], [5.235, 1.403, 25.443], [4.005, 10.087, 16.511], [7.739, 8.958, 17.741], [1.128, 10.153, 25.018], [-0.019, 4.906, 25.439], [2.381, 6.658, 23.436], [7.55, 10.289, 15.408], [7.594, 6.843, 21.32], [8.897, 8.386, 21.784], [2.042, 3.103, 21.244], [10.158, 10.154, 23.627], [3.57, 8.305, 21.79], [5.288, 8.006, 18.204], [4.906, 10.154, 23.63], [6.382, 6.653, 25.011], [2.422, 1.408, 25.394], [5.234, 8.403, 25.443], [7.18, 6.943, 17.766], [9.045, 1.405, 23.91], [5.964, 3.417, 20.327], [2.38, 3.159, 23.435], [7.632, 6.658, 23.425], [4.801, 8.21, 20.166], [1.167, 1.274, 20.899], [2.423, 8.407, 25.392], [3.794, 8.404, 23.92], [5.752, 6.386, 20.806], [7.932, 10.215, 21.341], [5.235, 4.904, 25.443], [7.674, 8.406, 25.38], [9.186, 10.334, 19.787], [2.322, 10.126, 21.187], [2.103, 10.056, 17.318], [-0.02, 8.403, 25.44], [4.906, 3.154, 23.63], [1.006, 4.847, 21.505], [6.382, 10.153, 25.012], [9.046, 8.404, 23.91], [1.93, 1.368, 18.019], [8.912, 1.474, 21.869], [3.567, 4.869, 21.662], [4.906, 6.653, 23.628], [3.793, 4.904, 23.922], [2.38, 10.16, 23.436], [3.562, 1.47, 21.799], [3.434, 6.654, 19.636], [10.142, 1.579, 18.631], [0.438, 4.872, 14.935], [1.712, 2.994, 13.856], [9.935, 4.967, 19.84], [4.467, 5.499, 15.22], [0.085, 8.649, 14.488], [8.813, 6.767, 16.622], [0.663, 2.848, 16.237], [2.35, 2.495, 11.779], [6.339, 5.273, 18.354], [10.299, 8.454, 19.511], [10.15, 8.307, 11.864], [6.59, 8.758, 20.839], [0.824, 6.674, 19.58], [0.052, 9.722, 17.4], [0.905, 3.445, 19.19], [3.205, 2.628, 15.971], [1.787, 5.248, 16.79], [1.639, 0.53, 15.327], [7.02, 3.164, 18.012], [5.969, 10.065, 16.993], [2.293, 8.18, 16.158], [8.653, 1.81, 15.016], [3.425, 6.54, 17.065], [1.908, 9.387, 19.216], [8.653, 3.067, 19.598], [4.496, 3.312, 14.275], [2.03, 9.095, 14.081], [9.059, 8.804, 15.934]]}, "run_times": ["melt and quench of 2 cells with the learned potential PET-MAD, 64 runs (174 atoms): 2,897 to 6,172 s each on 4 vCPUs (AMD EPYC, Intel Xeon).", "r²SCAN relaxation, 128 runs (174 atoms): 492 to 6,508 s each on 16 vCPUs (AMD EPYC, Intel Xeon).", "HSE06 single point, 3 runs (174 atoms): 1,021 to 1,399 s each on 16 vCPUs (Intel Xeon)."]}